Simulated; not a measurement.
{"formula": "Ba3Sr(C2O4)4", "space_group": "P1", "property": "electric field gradients and quadrupole couplings", "method": {"name": "r²SCAN", "program": "dft", "known_error": "In our tests on 74 crystals, 83 quadrupole couplings of various elements lay typically 10% from the measured ones, and within 25% four times in five, though small ones can be far off."}, "notes": ["The gradients are for atoms at rest. Vzz is the tensor's principal value of largest size. A coupling is the size of eQVzz/h, for the isotope's tabulated quadrupole moment Q (Stone, IAEA, INDC(NDS)-0833, 2021). A site's number counts its element's sites in the structure's order.", "The remaining notes are on the crystal's structure and ground state.", "The gap in r²SCAN is typically 20 to 30% too narrow, by our tests."], "caution": "Some of these results are doubtful; see the notes after them.", "values": {"sites": {"Ba1": {"Vzz_1e21_V_per_m2": 3.56, "asymmetry": 0.61, "isotope": "137Ba", "quadrupole_coupling_size_MHz": 20.3, "highest_NQR_line_MHz": 10.8}, "Ba2": {"Vzz_1e21_V_per_m2": 4.3, "asymmetry": 0.79, "isotope": "137Ba", "quadrupole_coupling_size_MHz": 24.6, "highest_NQR_line_MHz": 13.5}, "Ba3": {"Vzz_1e21_V_per_m2": -3.43, "asymmetry": 0.94, "isotope": "137Ba", "quadrupole_coupling_size_MHz": 19.6, "highest_NQR_line_MHz": 11.1}, "Sr": {"Vzz_1e21_V_per_m2": 1.92, "asymmetry": 0.25, "isotope": "87Sr", "quadrupole_coupling_size_MHz": 14.2, "highest_NQR_line_MHz": 2.35}, "C1": {"Vzz_1e21_V_per_m2": 3.9, "asymmetry": 0.24}, "C2": {"Vzz_1e21_V_per_m2": 3.86, "asymmetry": 0.24}, "C3": {"Vzz_1e21_V_per_m2": 3.9, "asymmetry": 0.26}, "C4": {"Vzz_1e21_V_per_m2": 3.87, "asymmetry": 0.25}, "C5": {"Vzz_1e21_V_per_m2": 3.9, "asymmetry": 0.27}, "C6": {"Vzz_1e21_V_per_m2": 3.95, "asymmetry": 0.28}, "C7": {"Vzz_1e21_V_per_m2": 3.85, "asymmetry": 0.23}, "C8": {"Vzz_1e21_V_per_m2": 3.89, "asymmetry": 0.25}, "O1": {"Vzz_1e21_V_per_m2": -13.5, "asymmetry": 0.42, "Vzz_axis": "along c", "isotope": "17O", "quadrupole_coupling_size_MHz": 8.34, "highest_NQR_line_MHz": 2.42}, "O2": {"Vzz_1e21_V_per_m2": -13.3, "asymmetry": 0.47, "Vzz_axis": "at 90° to its shortest bond (to C)", "isotope": "17O", "quadrupole_coupling_size_MHz": 8.23, "highest_NQR_line_MHz": 2.37}, "O3": {"Vzz_1e21_V_per_m2": -13.4, "asymmetry": 0.44, "Vzz_axis": "at 90° to its shortest bond (to C)", "isotope": "17O", "quadrupole_coupling_size_MHz": 8.31, "highest_NQR_line_MHz": 2.41}, "O4": {"Vzz_1e21_V_per_m2": -13.5, "asymmetry": 0.41, "Vzz_axis": "at 90° to its shortest bond (to C)", "isotope": "17O", "quadrupole_coupling_size_MHz": 8.33, "highest_NQR_line_MHz": 2.43}, "O5": {"Vzz_1e21_V_per_m2": -13.7, "asymmetry": 0.41, "Vzz_axis": "at 90° to its shortest bond (to C)", "isotope": "17O", "quadrupole_coupling_size_MHz": 8.46, "highest_NQR_line_MHz": 2.46}, "O6": {"Vzz_1e21_V_per_m2": -13.5, "asymmetry": 0.39, "Vzz_axis": "at 89° to its shortest bond (to C)", "isotope": "17O", "quadrupole_coupling_size_MHz": 8.33, "highest_NQR_line_MHz": 2.43}, "O7": {"Vzz_1e21_V_per_m2": -13.2, "asymmetry": 0.45, "Vzz_axis": "at 90° to its shortest bond (to C)", "isotope": "17O", "quadrupole_coupling_size_MHz": 8.19, "highest_NQR_line_MHz": 2.37}, "O8": {"Vzz_1e21_V_per_m2": -13.6, "asymmetry": 0.41, "Vzz_axis": "at 90° to its shortest bond (to C)", "isotope": "17O", "quadrupole_coupling_size_MHz": 8.45, "highest_NQR_line_MHz": 2.46}, "O9": {"Vzz_1e21_V_per_m2": -13.1, "asymmetry": 0.47, "Vzz_axis": "at 90° to its shortest bond (to C)", "isotope": "17O", "quadrupole_coupling_size_MHz": 8.13, "highest_NQR_line_MHz": 2.35}, "O10": {"Vzz_1e21_V_per_m2": -13.3, "asymmetry": 0.44, "Vzz_axis": "along c", "isotope": "17O", "quadrupole_coupling_size_MHz": 8.2, "highest_NQR_line_MHz": 2.38}, "O11": {"Vzz_1e21_V_per_m2": -13.1, "asymmetry": 0.46, "Vzz_axis": "at 90° to its shortest bond (to C)", "isotope": "17O", "quadrupole_coupling_size_MHz": 8.13, "highest_NQR_line_MHz": 2.35}, "O12": {"Vzz_1e21_V_per_m2": -13.6, "asymmetry": 0.38, "Vzz_axis": "at 89° to its shortest bond (to C)", "isotope": "17O", "quadrupole_coupling_size_MHz": 8.41, "highest_NQR_line_MHz": 2.46}, "O13": {"Vzz_1e21_V_per_m2": -13.6, "asymmetry": 0.39, "Vzz_axis": "at 89° to its shortest bond (to C)", "isotope": "17O", "quadrupole_coupling_size_MHz": 8.41, "highest_NQR_line_MHz": 2.45}, "O14": {"Vzz_1e21_V_per_m2": -13.6, "asymmetry": 0.4, "Vzz_axis": "at 90° to its shortest bond (to C)", "isotope": "17O", "quadrupole_coupling_size_MHz": 8.4, "highest_NQR_line_MHz": 2.45}, "O15": {"Vzz_1e21_V_per_m2": -13.3, "asymmetry": 0.46, "Vzz_axis": "at 89° to its shortest bond (to C)", "isotope": "17O", "quadrupole_coupling_size_MHz": 8.24, "highest_NQR_line_MHz": 2.38}, "O16": {"Vzz_1e21_V_per_m2": -13.6, "asymmetry": 0.39, "Vzz_axis": "at 90° to its shortest bond (to C)", "isotope": "17O", "quadrupole_coupling_size_MHz": 8.41, "highest_NQR_line_MHz": 2.45}}}, "structure": {"cell": {"a": 6.223, "b": 6.96, "c": 10.628, "alpha": 108.88, "beta": 91.35, "gamma": 107.7}, "sites": [["Ba", "1a", 0, 0, 0], ["Ba", "1a", 0.1799, 0.4927, 0.6781], ["Ba", "1a", 0.6821, 0.5054, 0.185], ["Sr", "1a", 0.5057, 0.9982, 0.5067], ["C", "1a", 0.2072, 0.2401, 0.3437], ["C", "1a", 0.2861, 0.7612, 0.1603], ["C", "1a", 0.4074, 0.7582, 0.0325], ["C", "1a", 0.464, 0.2365, 0.8362], ["C", "1a", 0.7194, 0.2521, 0.8383], ["C", "1a", 0.7753, 0.7434, 0.6468], ["C", "1a", 0.9134, 0.768, 0.5286], ["C", "1a", 0.9523, 0.2337, 0.3415], ["O", "1a", 0.088, 0.7693, 0.1547], ["O", "1a", 0.107, 0.748, 0.5318], ["O", "1a", 0.2957, 0.2453, 0.2396], ["O", "1a", 0.3029, 0.7788, 0.9377], ["O", "1a", 0.3027, 0.2411, 0.4494], ["O", "1a", 0.359, 0.2018, 0.7244], ["O", "1a", 0.3836, 0.2604, 0.9451], ["O", "1a", 0.3972, 0.7544, 0.2581], ["O", "1a", 0.5788, 0.7562, 0.6386], ["O", "1a", 0.5993, 0.7351, 0.0334], ["O", "1a", 0.7966, 0.224, 0.7282], ["O", "1a", 0.8148, 0.8035, 0.4383], ["O", "1a", 0.8282, 0.2907, 0.9496], ["O", "1a", 0.8533, 0.2123, 0.231], ["O", "1a", 0.8673, 0.2525, 0.4488], ["O", "1a", 0.8698, 0.7125, 0.7407]], "relaxed_in": "r²SCAN", "starting_structure": "a calculated one from the Alexandria database"}, "ground_state": {"method": "r²SCAN", "program": "dft", "energy_above_hull_meV_per_atom": 85, "magnetic_order": "none"}, "notes_on_the_results": {"notes": ["By Löwdin's projections, O12's p orbital along the axis of Vzz holds 1.82 electrons, and the two across it 1.49 each on average; O5's p orbital along the axis of Vzz holds 1.82 electrons, and the two across it 1.50 each on average; O8's p orbital along the axis of Vzz holds 1.82 electrons, and the two across it 1.50 each on average. These counts move charge from anions to cations, so they compare only between sites with like neighbours, and to about 0.03 electron. In our tests such counts followed large changes of a gradient, but not always those of about 10%.", "Where the asymmetry is near 1, Vzz's sign and axis say little."]}, "run_times": {"this_property": ["r²SCAN single point with electric field gradients (28 atoms, 90 k-points): 20 s on 16 vCPUs (AMD EPYC).", "r²SCAN single point (28 atoms, 90 k-points): 29 s on 16 vCPUs (AMD EPYC).", "Together these used 13 vCPU-minutes."]}}